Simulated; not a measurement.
{"formula": "K2NaAs2", "space_group": "C2/c", "property": "band gap", "method": {"name": "HSE06, without phonons or spin–orbit coupling", "program": "dft", "known_error": "We have no test on such magnets, and in our tests on 44 magnetic insulators of 3d metals HSE06 missed the measured gap by 0.7 eV on average."}, "notes": ["The least direct gap is taken within one spin.", "HSE06's band edges were sought on its k-mesh, at points where the ground state's bands lie at or near their edges, and where its own levels pointed to a narrower gap. So a place that symmetry doesn't fix is usually taken from those bands, and is only rough.", "Coordinates of k are in the reciprocal axes of the conventional cell."], "caution": "The crystal's structure or ground state is in some doubt; see the notes after the results.", "values": {"band_gap_eV": 0.23, "gap_type": "indirect", "valence_top_at": "near k = (1, 0.24, 0)", "conduction_bottom_at": "zone-boundary point k = (1, 0, 0)", "least_direct_gap_eV": 0.31, "least_direct_gap_at": "near k = (1, 0.08, 0)", "sizes_of_the_largest_moments_within_atomic_spheres_μB": {"As": 0.17}}, "structure": {"cell": {"a": 10.967, "b": 6.472, "c": 8.811, "beta": 101.52}, "sites": [["K", "8f", 0.1492, 0.1517, 0.1422], ["Na", "4e", 0, 0.5913, 0.25], ["As", "8f", 0.1528, 0.3328, 0.5047]], "relaxed_in": "r²SCAN+rVV10", "starting_structure": "a calculated one from the Alexandria database"}, "ground_state": {"method": "r²SCAN+rVV10", "program": "dft", "energy_above_hull_meV_per_atom": 79, "band_gap_eV": 0.0, "magnetic_order": "ferromagnetic", "kind_of_order_is_decided_in_this_method": false}, "notes_on_the_results": {"notes": ["At their nearest, the two edges' k-points lie 0.23 Å⁻¹ apart.", "Both edges belong to the minority spin.", "The remaining notes are on the crystal's structure and ground state.", "The magnetic order is undecided, since the lowest states are too close to rank with confidence. DFT often gives a metal weak moments that the real one lacks, so this one's may not be real."]}, "run_times": {"this_property": ["HSE06 single point with band energies, 3 runs (10 atoms, 63 k-points, spin-polarised): from 85 s (bands at 10 k-points) to 1.8 min (bands at 13 k-points) on 16 vCPUs (Intel Xeon), summing to 4.9 min."]}}